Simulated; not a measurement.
{"subject": "A step of wet etching: the In–N bond of [In(OH)₃–NH₂]⁻, attacked in water by H₃PO₄, with 3 further water molecules", "context": "The cluster is a free molecule that stands for one site of InN in an alkali, with no lattice to hold it. A metal starts with at most four neighbours here, fewer than it has in many solids, and so may react far more easily than its film. Its levels include its uptake of water, which is taken to be fast, so they aren't like for like with a nonmetal's. It can take up only the case's own few waters, which it shares with any second metal, so it may still have too few. The etchant is met in hot phosphoric acid. Clusters and etchants are crossed systematically, so this needn't be a workable etch, and one step's rate isn't a film's etch rate.", "cluster_smiles": "[OH][In-:1]([OH])([OH])[NH2:2]", "etchant_smiles": "[OH:3]P(O)(O)=O", "numbered_atoms": "1 is the centre, 2 leaves it, and 3 or an atom like it attacks. Protons on N, O, S and halogens are free to move, so the names are of the starting forms.", "total_charge": -1, "method": {"search": "A learned potential (OrbMol-v2), with a correction for the solvent that we fitted to DFT, searched at random for the complexes, intermediates and saddles, with protons passing directly or by way of the other molecules. It kept only paths on which the named etchant breaks the named bond, though a water may bind the centre too, and which leave the cluster's other bonds whole. So an attack by another of the molecules, on another bond or on a capping group may be faster. Most of that search ran on a quicker network that we taught to copy the potential, which then refined the lowest. A second search tried more of the waters on each metal, and other ways of sharing them and their protons, at the minima and saddles of the likelier paths, and a third did so again at those that then seemed to decide the barrier. DFT converged those that seemed clearly lower, and ωB97M-V chose among them. B3LYP-D4 binds each of a metal's ligands about 10 kJ/mol more weakly than ωB97M-V. That, and its liking for H₃O⁺, were then allowed for in choosing those forms, the paths and the side wells. All structures are closed shells, so no path by way of radicals, or of the solid's own electrons and holes, was searched.", "structures_and_vibrations": "B3LYP-D4 in PySCF, in a C-PCM continuum of water with SMD's radii (but at least 2 Å for metals), then converged the lowest candidates, followed each saddle downhill to both its ends by relaxations in short steps, and gave the vibrations, by differences of its forces. Its basis is def2-SVP on H to F, and def2-TZVP on heavier atoms without the main groups' f functions, with diffuse functions on N, chalcogens and halogens. Every structure, vibration and energy here is from DFT or beyond. ", "energies": "Final energies are single points by PySCF, in the def2-TZVPD basis with density fitting, in SMD's continuum of water at 25 °C, with SMD18's radii for Br and I and at least 2 Å for each metal. Elements past Kr have def2's scalar-relativistic core potentials, and there is no other relativity, no spin–orbit coupling and no counterpoise correction. The second continuum is C-PCM, with 1.2 times the van der Waals radii (1.32 Å for H, and at least 2.4 Å for metals) and no surface tensions. The values in a vacuum are on the same structures. There most ions with two or more negative charges don't bind their last electrons, which only the basis holds in. CCSD(T) is a composite estimate of its basis limit in a vacuum, with ωB97M-V's solvation energy added: Hartree–Fock in quadruple zeta, MP2's correlation extrapolated from triple and quadruple zeta (both by PySCF), and Psi4's DLPNO-CCSD(T) less its local MP2 in triple zeta, with its normal cut-offs, but for a tight one on pairs and looser ones on triples. The bases are jun-cc-pV(n+d)Z for H, B to F and Al to Cl, cc-pwCVnZ for the d block, and aug-cc-pwCVnZ less its highest diffuse shell for the heavier p block, with core potentials from Cu on. The d block's outer cores and the heavier p block's d shells are correlated, and other cores are frozen. On 14 small reactions of ours, the local approximation was 0.014 eV (0.6% of their mean size) from canonical CCSD(T) on average, and at most 0.04 eV (3%), and bound every complex a little too weakly.", "charges_and_bond_orders": "Charges, Wiberg's bond orders (both in intrinsic atomic orbitals) and frontier levels are ωB97M-V's in SMD. Atoms are numbered by their lines in that point's own structure, and angles are in degrees.", "free_energies": "A free energy adds to each method's energy the zero-point and thermal terms of a rigid rotor and harmonic oscillator, with Grimme's free-rotor entropy for soft modes, at 1 mol/L. Each state is the lowest arrangement that was found for it, with no symmetry number or entropy of conformers, so values are for one bond. Changes of conformer and of hydrogen bonds, the moves of protons away from an intermediate's centre or within the reactants' and products' complexes, and a metal's uptake of water are all taken to be fast.", "barriers_and_rates": "The barrier is the largest rise in free energy along the path, from the separate reactants, their complex, or any intermediate that is reached before that rise's top. B3LYP-D4, with estimated thermal terms, judges which minima off the path are so reached. But where such a minimum seemed deep enough to raise the barrier, and its way in lay within about 30 kJ/mol of that top, ωB97M-V at 25 °C settles it for all methods. Every method's barrier is along the path that is lowest by ωB97M-V, which needn't be its own lowest. Rates are Eyring's, with no tunnelling or recrossing. The continuum is that of pure water at 25 °C at every temperature, which is a rough stand-in for a hot or concentrated bath, and its own entropy is counted in the energy. Bringing molecules together costs a gas's entropy here, so a barrier from the separate reactants probably grows too fast with temperature, by roughly 15 kJ/mol in 100 K, and these rates give no reliable activation energy."}, "known_errors": "These calculations missed their check against measurements, in every method. On 31 measured rates of molecules in water, ωB97M-V's barriers are 13 kJ/mol (17%) off on average, which is over a hundredfold in rate. It orders 49 of 53 clearly different pairs of molecules' rates rightly, but its differences are about as far off as the measured ones are large. Against 19 etch rates of Si, Ge and their compounds, each taken as one site's barrier, it's 27 kJ/mol (30%) off, and orders only 16 of 21 clear pairs rightly, so it doesn't predict selectivities. Its 22 activation energies are 30 kJ/mol (51%) too low on average. No molecule tested an oxidation, fluoride's attack on Si, or any bond of Si or Ge but Si–O, and nothing tested HfO₂, ZrO₂, a low-k film or any III–V compound but AlN. For metals, ωB97M-V's barriers are 15 kJ/mol (29%) too low on average for eight exchanges on dissolved Al and Ga. Against nine etch rates of metals' oxides they are 44 (54%) too low, and order only 8 of 14 clear pairs rightly. In our own tests, three new searches in place of the one, with an earlier and less thorough way of following them up, moved 102 barriers by 4 kJ/mol (6%) on average, 13 of them by over 10, and by at most 26. Converging and vibrating the structures again in a triple-zeta basis on every atom moved 21 smaller cases' barriers by 1.2 kJ/mol (1.4%) on average, and by at most 4. The forces leave out the grid's response. Adding it, on a finer grid, moved 34 structures' free energies by 0.3 kJ/mol on average (0.4% of a typical barrier), and by at most 3.", "separate_reactants": {"about": "The zero of every level is the cluster alone at 1 mol/L, and the etchant together with its waters at 1 mol/L, each in the continuum. Its metal has taken up no more water there, so the other levels include any that it then binds.", "cluster": {"centre": "In2", "centre's_charge": 1.53, "centre's_neighbours": [{"atoms": "In2–N1", "group": "NH₂, which leaves", "length_ang": 2.097, "bond_order": 0.7, "charge": -1.1, "hydrogen_bonds_accepted": 0}, {"atoms": "In2–O3", "group": "OH", "length_ang": 2.102, "bond_order": 0.52, "charge": -1.04, "hydrogen_bonds_accepted": 0, "angle_from_the_leaving_atom": 115}, {"atoms": "In2–O4", "group": "OH", "length_ang": 2.102, "bond_order": 0.51, "charge": -1.04, "hydrogen_bonds_accepted": 0, "angle_from_the_leaving_atom": 117}, {"atoms": "In2–O5", "group": "OH", "length_ang": 2.102, "bond_order": 0.52, "charge": -1.04, "hydrogen_bonds_accepted": 0, "angle_from_the_leaving_atom": 108}], "highest_filled_eV": -9.158, "lowest_empty_eV": 0.344}, "etchant_with_its_waters": {"molecules": "H₃PO₄ + 3 H₂O", "highest_filled_eV": -11.023, "imaginary_modes_counted_as_real_per_cm": ["14i"]}}, "mechanism": "binding first: the metal takes a new group, beside its waters or in place of one, and the bond breaks afterwards", "lowest_path_found": [{"point": "the reactants' complex", "molecules": "InH₈NO₄ + H₂PO₄⁻ + 2 H₂O", "free_energy_at_25_C_kJ_per_mol": {"ωB97M-V": -119.2, "PBE0-D3(BJ)": -124.0, "r²SCAN-D4": -135.0, "LC-ωPBE-D3(BJ)": -124.1, "ωB97M-V in C-PCM": -118.2}, "energy_without_thermal_terms_by_ωB97M-V_kJ_per_mol": -202.1, "centre": "In2", "centre's_charge": 1.58, "centre's_neighbours": [{"atoms": "In2–N5", "group": "NH₃, which leaves", "length_ang": 2.291, "bond_order": 0.34, "charge": -0.81, "hydrogen_bonds_accepted": 0}, {"atoms": "In2–O1", "group": "OH", "length_ang": 2.072, "bond_order": 0.58, "charge": -1.01, "hydrogen_bonds_accepted": 0, "angle_from_the_leaving_atom": 91}, {"atoms": "In2–O3", "group": "OH₂", "length_ang": 2.289, "bond_order": 0.28, "charge": -0.77, "hydrogen_bonds_accepted": 0, "angle_from_the_leaving_atom": 178}, {"atoms": "In2–O4", "group": "OH", "length_ang": 2.106, "bond_order": 0.47, "charge": -0.93, "hydrogen_bonds_accepted": 1, "angle_from_the_leaving_atom": 90}, {"atoms": "In2–O13", "group": "OH", "length_ang": 2.099, "bond_order": 0.48, "charge": -0.93, "hydrogen_bonds_accepted": 1, "angle_from_the_leaving_atom": 94}]}, {"point": "saddle 1", "what": "Between the two ends of its descents, In2–O9 forms.", "unstable_mode_per_cm": "75i", "that_mode_mostly_changes": ["In2–O9"], "free_energy_at_25_C_kJ_per_mol": {"ωB97M-V": -105.1, "PBE0-D3(BJ)": -108.8, "r²SCAN-D4": -120.8, "LC-ωPBE-D3(BJ)": -108.3, "ωB97M-V in C-PCM": -111.9}, "energy_without_thermal_terms_by_ωB97M-V_kJ_per_mol": -193.1, "centre": "In2", "centre's_charge": 1.56, "centre's_neighbours": [{"atoms": "In2–N5", "group": "NH₃, which leaves", "length_ang": 2.232, "bond_order": 0.37, "charge": -0.81, "hydrogen_bonds_accepted": 0}, {"atoms": "In2–O1", "group": "OH", "length_ang": 2.078, "bond_order": 0.57, "charge": -1.01, "hydrogen_bonds_accepted": 0, "angle_from_the_leaving_atom": 108}, {"atoms": "In2–O3", "group": "OH", "length_ang": 2.14, "bond_order": 0.45, "charge": -0.94, "hydrogen_bonds_accepted": 1, "angle_from_the_leaving_atom": 88}, {"atoms": "In2–O4", "group": "OH", "length_ang": 2.139, "bond_order": 0.43, "charge": -0.88, "hydrogen_bonds_accepted": 2, "angle_from_the_leaving_atom": 142}, {"atoms": "In2–O9", "group": "O(P)", "length_ang": 3.106, "bond_order": 0.07, "charge": -1.06, "hydrogen_bonds_accepted": 2, "angle_from_the_leaving_atom": 63}, {"atoms": "In2–O13", "group": "OH₂", "length_ang": 2.3, "bond_order": 0.28, "charge": -0.76, "hydrogen_bonds_accepted": 0, "angle_from_the_leaving_atom": 82}]}, {"point": "intermediate 1", "what": "an intermediate with the bond whole, and a new group other than water on the metal", "molecules": "InH₁₀PNO₈⁻ + 2 H₂O", "free_energy_at_25_C_kJ_per_mol": {"ωB97M-V": -140.3, "PBE0-D3(BJ)": -137.5, "r²SCAN-D4": -154.5, "LC-ωPBE-D3(BJ)": -141.0, "ωB97M-V in C-PCM": -142.4}, "energy_without_thermal_terms_by_ωB97M-V_kJ_per_mol": -228.2, "centre": "In2", "centre's_charge": 1.54, "centre's_neighbours": [{"atoms": "In2–N5", "group": "NH₃, which leaves", "length_ang": 2.269, "bond_order": 0.34, "charge": -0.81, "hydrogen_bonds_accepted": 0}, {"atoms": "In2–O1", "group": "OH", "length_ang": 2.098, "bond_order": 0.54, "charge": -1.02, "hydrogen_bonds_accepted": 0, "angle_from_the_leaving_atom": 90}, {"atoms": "In2–O3", "group": "OH₂", "length_ang": 2.307, "bond_order": 0.26, "charge": -0.76, "hydrogen_bonds_accepted": 0, "angle_from_the_leaving_atom": 90}, {"atoms": "In2–O4", "group": "OH", "length_ang": 2.16, "bond_order": 0.41, "charge": -0.9, "hydrogen_bonds_accepted": 2, "angle_from_the_leaving_atom": 171}, {"atoms": "In2–O9", "group": "O(P)", "length_ang": 2.2, "bond_order": 0.36, "charge": -1.03, "hydrogen_bonds_accepted": 1, "angle_from_the_leaving_atom": 85}, {"atoms": "In2–O13", "group": "OH₂", "length_ang": 2.297, "bond_order": 0.27, "charge": -0.76, "hydrogen_bonds_accepted": 0, "angle_from_the_leaving_atom": 86}]}, {"point": "saddle 2", "what": "Between the two ends of its descents, In2–N5 breaks.", "unstable_mode_per_cm": "121i", "that_mode_mostly_changes": ["In2–N5"], "free_energy_at_25_C_kJ_per_mol": {"ωB97M-V": -90.6, "PBE0-D3(BJ)": -89.3, "r²SCAN-D4": -102.7, "LC-ωPBE-D3(BJ)": -91.0, "ωB97M-V in C-PCM": -93.1}, "energy_without_thermal_terms_by_ωB97M-V_kJ_per_mol": -174.5, "centre": "In2", "centre's_charge": 1.56, "centre's_neighbours": [{"atoms": "In2–N5", "group": "NH₃, which leaves", "length_ang": 3.089, "bond_order": 0.09, "charge": -0.84, "hydrogen_bonds_accepted": 1}, {"atoms": "In2–O1", "group": "OH", "length_ang": 2.084, "bond_order": 0.52, "charge": -0.94, "hydrogen_bonds_accepted": 1, "angle_from_the_leaving_atom": 164}, {"atoms": "In2–O3", "group": "OH", "length_ang": 2.072, "bond_order": 0.54, "charge": -0.95, "hydrogen_bonds_accepted": 1, "angle_from_the_leaving_atom": 66}, {"atoms": "In2–O4", "group": "OH₂", "length_ang": 2.27, "bond_order": 0.29, "charge": -0.76, "hydrogen_bonds_accepted": 0, "angle_from_the_leaving_atom": 75}, {"atoms": "In2–O9", "group": "O(P)", "length_ang": 2.096, "bond_order": 0.46, "charge": -1.05, "hydrogen_bonds_accepted": 0, "angle_from_the_leaving_atom": 72}, {"atoms": "In2–O13", "group": "OH₂", "length_ang": 2.312, "bond_order": 0.26, "charge": -0.74, "hydrogen_bonds_accepted": 0, "angle_from_the_leaving_atom": 104}]}, {"point": "the products' complex", "molecules": "InH₆PO₈²⁻ + NH₄⁺ + 2 H₂O", "free_energy_at_25_C_kJ_per_mol": {"ωB97M-V": -109.3, "PBE0-D3(BJ)": -115.8, "r²SCAN-D4": -128.4, "LC-ωPBE-D3(BJ)": -115.2, "ωB97M-V in C-PCM": -109.6}, "energy_without_thermal_terms_by_ωB97M-V_kJ_per_mol": -198.2, "centre": "In2", "centre's_charge": 1.56, "centre's_neighbours": [{"atoms": "In2–N5", "group": "NH₄, which leaves", "length_ang": 3.805, "bond_order": 0, "charge": -0.63, "hydrogen_bonds_accepted": 0}, {"atoms": "In2–O1", "group": "OH₂", "length_ang": 2.304, "bond_order": 0.27, "charge": -0.76, "hydrogen_bonds_accepted": 0}, {"atoms": "In2–O3", "group": "OH", "length_ang": 2.068, "bond_order": 0.58, "charge": -1.01, "hydrogen_bonds_accepted": 0}, {"atoms": "In2–O4", "group": "OH", "length_ang": 2.145, "bond_order": 0.45, "charge": -0.95, "hydrogen_bonds_accepted": 1}, {"atoms": "In2–O10", "group": "O(P)", "length_ang": 2.131, "bond_order": 0.42, "charge": -1.06, "hydrogen_bonds_accepted": 0}, {"atoms": "In2–O13", "group": "OH", "length_ang": 2.125, "bond_order": 0.44, "charge": -0.91, "hydrogen_bonds_accepted": 2}]}], "barrier": {"at_25_C_kJ_per_mol": {"ωB97M-V": 50.2, "PBE0-D3(BJ)": 51.0, "r²SCAN-D4": 52.6, "LC-ωPBE-D3(BJ)": 51.5, "ωB97M-V in C-PCM": 49.3}, "range_over_the_methods_kJ_per_mol": 3.3, "that_range_as_percent_of_ωB97M-V's_barrier": 7, "by_ωB97M-V_it_runs": "from intermediate 2, a side well that is reached more easily than that top, to saddle 2", "its_parts_by_ωB97M-V_kJ_per_mol": {"energy_in_a_vacuum": -14.0, "the_continuum": 66.8, "zero_point_energy": -4.0, "thermal_enthalpy": -0.6, "minus_T_times_entropy": 2.0}, "the_same_rise_by_the_structures'_B3LYP-D4_kJ_per_mol": 51.1}, "rates": [{"celsius": 25, "barrier_by_ωB97M-V_kJ_per_mol": 50.2, "log10_of_the_rate_per_second_with_1_mol_per_L_of_etchant": {"ωB97M-V": 4.0, "PBE0-D3(BJ)": 3.9, "r²SCAN-D4": 3.6, "LC-ωPBE-D3(BJ)": 3.8, "ωB97M-V in C-PCM": 4.2}}, {"celsius": 80, "barrier_by_ωB97M-V_kJ_per_mol": 50.6, "log10_of_the_rate_per_second_with_1_mol_per_L_of_etchant": {"ωB97M-V": 5.4, "PBE0-D3(BJ)": 5.3, "r²SCAN-D4": 5.0, "LC-ωPBE-D3(BJ)": 5.2, "ωB97M-V in C-PCM": 5.6}}, {"celsius": 160, "barrier_by_ωB97M-V_kJ_per_mol": 51.2, "log10_of_the_rate_per_second_with_1_mol_per_L_of_etchant": {"ωB97M-V": 6.8, "PBE0-D3(BJ)": 6.7, "r²SCAN-D4": 6.5, "LC-ωPBE-D3(BJ)": 6.6, "ωB97M-V in C-PCM": 7.0}}], "other_minima": [{"point": "intermediate 2", "what": "an intermediate with the bond whole, and a new group other than water on the metal", "molecules": "InH₈PNO₇⁻ + 3 H₂O", "free_energy_at_25_C_kJ_per_mol": {"ωB97M-V": -140.8, "PBE0-D3(BJ)": -140.3, "r²SCAN-D4": -155.3, "LC-ωPBE-D3(BJ)": -142.5, "ωB97M-V in C-PCM": -140.2}, "energy_without_thermal_terms_by_ωB97M-V_kJ_per_mol": -227.4, "centre": "In2", "centre's_charge": 1.55, "centre's_neighbours": [{"atoms": "In2–N5", "group": "NH₃, which leaves", "length_ang": 2.25, "bond_order": 0.34, "charge": -0.81, "hydrogen_bonds_accepted": 0}, {"atoms": "In2–O1", "group": "OH₂", "length_ang": 2.289, "bond_order": 0.27, "charge": -0.75, "hydrogen_bonds_accepted": 0, "angle_from_the_leaving_atom": 87}, {"atoms": "In2–O6", "group": "O(P)", "length_ang": 2.206, "bond_order": 0.38, "charge": -1.09, "hydrogen_bonds_accepted": 0, "angle_from_the_leaving_atom": 160}, {"atoms": "In2–O10", "group": "O(P)", "length_ang": 2.2, "bond_order": 0.38, "charge": -1.09, "hydrogen_bonds_accepted": 0, "angle_from_the_leaving_atom": 93}, {"atoms": "In2–O12", "group": "OH₂", "length_ang": 2.272, "bond_order": 0.29, "charge": -0.77, "hydrogen_bonds_accepted": 0, "angle_from_the_leaving_atom": 86}, {"atoms": "In2–O13", "group": "OH", "length_ang": 2.103, "bond_order": 0.5, "charge": -0.95, "hydrogen_bonds_accepted": 1, "angle_from_the_leaving_atom": 98}]}], "net_reaction": {"about": "That bond's reaction with the neutral reagent, between separate molecules in the continuum with no explicit water, each at 1 mol/L but for water, which is pure. Against eight measured equilibria, ωB97M-V's net reactions are 28 kJ/mol (109%) too favourable for the four in which HF replaces a borate's OH, and 6 (47%) off on average for the rest.", "smiles": "O=P(O)(O)O + [NH2][In-]([OH])([OH])[OH] >> N + O=P(O)(O)[O][In-]([OH])([OH])[OH]", "free_energy_at_25_C_kJ_per_mol": {"ωB97M-V": -110.9, "PBE0-D3(BJ)": -114.8, "r²SCAN-D4": -118.5, "LC-ωPBE-D3(BJ)": -115.3, "CCSD(T)": -110.9, "ωB97M-V in C-PCM": -114.2}, "energy_without_thermal_terms_by_ωB97M-V_kJ_per_mol": -137.6}, "other_saddles_or_held_points": {"about": "These are the structures' own B3LYP-D4 energies, with no thermal terms, above the reactants' complex. None is on the paths above.", "list": [{"between": ["intermediate 2", "intermediate 1"], "is_a_saddle": true, "energy_kJ_per_mol": 3.4, "changing_bonds_ang": ["In–O 2.85"]}, {"between": ["the products' complex", "intermediate 2"], "is_a_saddle": true, "energy_kJ_per_mol": 53.8, "changing_bonds_ang": ["In–N 3.02"]}, {"between": ["the reactants' complex", "the products' complex"], "is_a_saddle": true, "energy_kJ_per_mol": 64.4, "changing_bonds_ang": ["In–N 2.92", "In–O 2.31", "In–O 2.44"]}]}, "starts_in_the_search": 9477, "series": ["[M(OH)₃–NH₂]⁻, in which what changes is the element M", "[In(OH)₃–NH₂]⁻ with each etchant"], "structures_ang": {"the separate cluster": ["N 1.996 -0.045 0.452", "In -0.051 -0.020 -0.004", "O -0.496 0.530 -1.984", "O -1.079 -1.846 0.162", "O -0.981 1.367 1.271", "H 2.135 -0.275 1.440", "H 2.468 -0.786 -0.073", "H -0.075 1.379 -2.183", "H -1.994 -1.724 -0.134", "H -1.923 1.421 1.052"], "the reactants' complex": ["O -2.910 1.158 -1.165", "In -1.186 1.072 -0.019", "O -1.258 -1.215 0.002", "O 0.737 0.973 -0.873", "N -1.059 3.360 0.010", "O 3.053 -1.489 2.629", "P 1.869 -0.938 1.896", "O 2.360 0.268 0.973", "O 0.882 -0.295 2.970", "O 1.083 -1.918 1.031", "O 1.810 -2.279 -1.544", "O -0.710 -2.001 -2.544", "O -1.200 0.882 2.071", "H -3.235 0.259 -1.324", "H -1.183 -1.538 -0.933", "H 0.768 0.227 -1.492", "H -0.255 3.691 0.549", "H -1.894 3.790 0.417", "H -0.405 -1.514 0.436", "H 1.700 0.550 0.229", "H -1.261 1.746 2.504", "H 1.601 -2.132 -0.582", "H 2.400 -1.550 -1.786", "H -1.030 -2.873 -2.820", "H 0.238 -2.141 -2.286", "H 0.046 0.176 2.590", "H -0.961 3.733 -0.939"], "saddle 1": ["O -2.403 0.403 -2.336", "In -1.092 -0.135 -0.816", "O -1.085 -2.272 -0.915", "O 0.915 0.039 -1.536", "N -2.266 -0.318 1.074", "O 2.488 -2.440 2.325", "P 1.564 -1.876 1.291", "O 2.456 -1.090 0.215", "O 0.455 -0.946 1.752", "O 0.886 -3.083 0.496", "O 1.127 2.659 -1.925", "O 0.497 1.625 2.290", "O -0.749 2.001 -0.036", "H -2.331 1.355 -2.502", "H -0.915 -2.552 -1.827", "H 0.999 -0.515 -2.328", "H -1.582 -0.653 1.762", "H -3.022 -1.003 1.006", "H 0.084 -2.783 -0.090", "H 1.886 -0.620 -0.489", "H -0.111 2.437 -0.653", "H 1.970 2.983 -1.574", "H 1.182 1.662 -1.871", "H 0.582 0.639 2.132", "H 1.405 1.965 2.300", "H -0.275 1.958 0.844", "H -2.666 0.562 1.410"], "intermediate 1": ["O -2.380 0.224 -1.877", "In -0.889 -0.156 -0.451", "O -1.031 -2.441 -0.734", "O 0.822 0.042 -1.756", "N -2.468 -0.277 1.174", "O 2.574 -1.779 2.202", "P 1.716 -1.693 0.970", "O 2.618 -1.015 -0.191", "O 0.509 -0.713 1.154", "O 1.190 -3.029 0.442", "O 1.079 2.675 -1.806", "O 0.569 1.541 2.570", "O -0.648 2.036 0.191", "H -1.966 0.383 -2.737", "H -1.014 -2.697 -1.670", "H 0.663 -0.399 -2.603", "H -2.751 -1.245 1.351", "H -3.313 0.245 0.930", "H -0.165 -2.793 -0.323", "H 2.015 -0.618 -0.902", "H -0.012 2.450 -0.449", "H 1.978 2.914 -1.534", "H 1.083 1.675 -1.889", "H 0.663 0.646 2.143", "H 1.472 1.879 2.661", "H -0.193 2.044 1.073", "H -2.120 0.100 2.060"], "saddle 2": ["O 2.090 -0.320 -1.202", "In 0.279 0.395 -0.461", "O -0.131 2.379 -0.896", "O 1.307 0.835 1.515", "N -1.909 1.636 1.333", "O 0.226 -1.088 2.763", "P -0.551 -1.956 1.771", "O 0.389 -3.205 1.359", "O -0.794 -1.162 0.446", "O -1.829 -2.548 2.294", "O 2.698 -2.440 0.262", "O -1.397 2.205 -3.215", "O -0.849 -0.273 -2.366", "H 1.998 -0.573 -2.133", "H -0.797 2.551 -0.202", "H 2.266 0.700 1.447", "H -2.305 2.521 1.659", "H -1.493 1.184 2.150", "H 0.949 0.079 2.115", "H 1.266 -2.919 0.968", "H -1.152 0.555 -2.834", "H 3.321 -2.130 0.936", "H 2.499 -1.632 -0.305", "H -0.828 2.524 -3.932", "H -0.904 2.414 -2.363", "H -1.650 -0.781 -2.157", "H -2.697 1.051 1.048"], "the products' complex": ["O 1.024 0.620 -1.841", "In -0.450 -1.011 -1.152", "O -0.711 -1.719 -3.077", "O -1.584 -2.445 -0.029", "N -0.651 1.076 2.023", "O 0.090 -2.583 1.916", "P 1.457 -1.911 1.388", "O 2.605 -2.823 1.733", "O 1.561 -0.520 2.032", "O 1.276 -1.764 -0.155", "O -0.853 2.624 -2.079", "O 2.482 1.307 0.307", "O -1.625 0.637 -0.503", "H 1.585 0.902 -1.063", "H -0.654 -2.558 1.208", "H -2.451 -2.078 0.199", "H -0.371 2.050 2.169", "H 0.199 0.445 2.084", "H -0.176 -1.190 -3.687", "H 0.488 1.417 -2.075", "H -1.083 0.962 1.061", "H -1.353 2.629 -2.909", "H -1.300 1.939 -1.503", "H 2.208 2.170 0.652", "H 2.172 0.642 0.986", "H -2.553 0.367 -0.427", "H -1.331 0.816 2.743"], "intermediate 2": ["O -0.264 -1.197 2.297", "In 0.307 0.141 0.530", "O -0.422 1.411 -3.307", "O 3.557 1.047 -1.049", "N 0.018 1.882 1.926", "O -0.146 -1.412 -0.970", "P -1.671 -1.034 -1.148", "O -2.578 -2.196 -0.734", "O -1.961 -0.577 -2.579", "O -1.792 0.171 -0.129", "O -2.147 -2.945 1.726", "O 0.905 1.696 -1.015", "O 2.341 -0.224 0.916", "H 0.499 -1.698 2.629", "H -0.992 2.176 -3.476", "H 3.210 0.470 -0.302", "H -0.558 1.631 2.734", "H -0.439 2.668 1.457", "H -1.049 0.657 -3.060", "H 2.499 -1.175 1.010", "H 0.913 2.225 2.288", "H -2.951 -2.774 2.237", "H -2.364 -2.672 0.774", "H 0.419 1.605 -1.887", "H 1.868 1.570 -1.208", "H -0.984 -1.878 2.103", "H 3.782 0.432 -1.764"]}, "run_times": ["search by a learned potential (OrbMol-v2) plus a model of solvation (27 atoms): 913 s on 32 vCPUs (AMD EPYC).", "convergence of saddles, with the descents to their ends, by B3LYP-D4 in C-PCM water, in PySCF, 5 runs (27 atoms): 784 to 1,044 s each on 16 vCPUs (AMD EPYC).", "relaxation of the lowest candidates by B3LYP-D4 in C-PCM water, in PySCF, 8 runs (27 atoms): 264 to 1,232 s each on 16 vCPUs (AMD EPYC, Intel Xeon).", "search by a learned potential (OrbMol-v2) plus a model of solvation, 6 runs (14 to 27 atoms): 74 to 1,213 s each on 16 vCPUs (AMD EPYC, Intel Xeon).", "vibrations by B3LYP-D4 in C-PCM water, in PySCF, 6 runs (27 atoms): 641 to 1,155 s each on 32 vCPUs (AMD EPYC).", "def2-TZVPD single points in PySCF, in four functionals in SMD water, and in ωB97M-V also in C-PCM and a vacuum, 11 runs (27 atoms): 474 to 833 s each on 8 vCPUs (AMD EPYC, Intel Xeon).", "search by a learned potential (OrbMol-v2) plus a model of solvation, 3 runs (4 to 10 atoms): 14 to 304 s each on 4 vCPUs (AMD EPYC, Intel Xeon).", "relaxation of the lowest candidates by B3LYP-D4 in C-PCM water, in PySCF, 5 runs (4 to 17 atoms): 19 to 276 s each on 4 vCPUs (AMD EPYC, Intel Xeon).", "vibrations by B3LYP-D4 in C-PCM water, in PySCF, 3 runs (4 to 10 atoms): 12 to 152 s each on 4 vCPUs (AMD EPYC, Intel Xeon).", "vibrations by B3LYP-D4 in C-PCM water, in PySCF, 4 runs (14 to 17 atoms): 152 to 222 s each on 16 vCPUs (AMD EPYC, Intel Xeon).", "def2-TZVPD single points in PySCF, in four functionals in SMD water, and in ωB97M-V also in C-PCM and a vacuum, 7 runs (4 to 17 atoms): 14 to 293 s each on 4 vCPUs (AMD EPYC, Intel Xeon).", "relaxation of the lowest candidates by B3LYP-D4 in C-PCM water, in PySCF, 2 runs (14 atoms): 195 to 207 s each on 8 vCPUs (AMD EPYC)."]}